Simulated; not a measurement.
{"formula": "CsHg2Np3Cl12", "space_group": "C2/m", "property": "magnetic ground state among collinear orders", "method": {"name": "r²SCAN+U (U = 1 eV on Np)", "program": "dft", "known_error": "Our tests don't give its error for the magnetic order of a compound of Np or Pu, and it can choose the wrong order, or give one to a crystal that really has none."}, "notes": ["The moments are spins alone, and a site's is that within a sphere whose radius is about 0.4 of its atom's shortest bond.", "A label such as Np2 counts that element's sites, in the structure's order.", "The values with spin–orbit coupling rest on a further run, with no atom moved and the spins started along c. All the others leave it out. A small change in an actinide's spin doesn't show that the coupling matters little.", "The polarisation is averaged over about 0.1 eV.", "The moments on neptunium are the spins alone, without the orbital moment, which opposes the spin and is usually as large or larger. The real moments on neptunium, and their order, may be quite different, or they may vanish.", "With a U, an order of the f orbitals can distort a crystal far more than it really does."], "caution": "Some of these results are doubtful; see the notes after them.", "values": {"magnetic_order": "ferromagnetic", "kind_of_order_is_decided_in_this_method": false, "net_moment_μB_per_formula_unit": 10.0, "magnetisation_T": 0.19, "site_moments_μB": {"Hg": -0.17, "Np2": 3.51, "Np1": 2.88, "Cl1": -0.05, "Cl4": -0.05}, "spin_polarisation_at_fermi_level_percent": 100, "whole_band_gap_of_the_insulating_spin_eV": 1.44, "with_spin_orbit": {"sizes_of_spin_moments_μB": {"Hg": 0.14, "Np": {"from": 2.74, "to": 3.34}}, "net_spin_moment_μB_per_formula_unit": 9.63}, "without_it_on_the_same_k_points": {"sizes_of_spin_moments_μB": {"Hg": 0.17, "Np": {"from": 2.88, "to": 3.51}}, "net_spin_moment_μB_per_formula_unit": 10.0}, "list_of_orders": [{"order": "parallel spins", "energy_meV_per_magnetic_atom": 0}, {"order": "spins opposed in none of the Np1–Np2 pairs at 5.19 Å, none of the Np2–Np2 pairs at 5.20 Å, all of the Np1–Np2 pairs at 7.24 Å and all of the Np2–Np2 pairs at 7.36 Å", "energy_meV_per_magnetic_atom": 0.3}, {"order": "spins opposed in all of the Np1–Np2 pairs at 5.19 Å, none of the Np2–Np2 pairs at 5.20 Å, none of the Np1–Np2 pairs at 7.24 Å and all of the Np2–Np2 pairs at 7.36 Å", "energy_meV_per_magnetic_atom": 7.4}]}, "structure": {"cell": {"a": 14.719, "b": 10.392, "c": 8.803, "beta": 113.06}, "sites": [["Cs", "2a", 0, 0, 0], ["Hg", "4i", 0.4422, 0, 0.6063], ["Np", "2c", 0, 0, 0.5], ["Np", "4e", 0.25, 0.25, 0], ["Cl", "4i", 0.1528, 0, 0.4378], ["Cl", "4i", 0.2627, 0, 0.1134], ["Cl", "8j", 0.0766, 0.1843, 0.7284], ["Cl", "8j", 0.1396, 0.3049, 0.1636]], "relaxed_in": "r²SCAN+U (U = 1 eV on Np)", "starting_structure": "a calculated one from the Alexandria database"}, "ground_state": {"method": "r²SCAN+U", "program": "dft", "energy_above_hull_meV_per_atom": 190}, "notes_on_the_results": {"notes": ["By their coarse meshes of k-points, the list's energies can be several meV off.", "The crystal's relaxation began in space group R-3m with 18 atoms in the primitive cell, and didn't keep that symmetry.", "The magnetic order is undecided, since the lowest states are too close to rank with confidence. One of them has opposed spins and no net moment, and the values are for another. The pairs that Cl bridges at over 140° are Np–Cl–Np at 5.19 Å (140 to 142°), all parallel.", "This is the lowest state found from 14 collinear starts. The list's distances and energies, per Np, are from rougher runs with fewer k-points, on the structure relaxed from parallel spins. With the full k-points, and relaxed only where that promised a gain, the best other state lies 0.3 meV per Np higher. The list leaves out further states, from +7.4 up.", "The electrons with a U may settle in several states, and this is the lowest that a search found in this cell. The orbitals with a U have less symmetry than the starting structure, and the atoms were free to follow.", "It is a half-metal, with its gap in the minority spin.", "The crystal comes out as a metal with its U, which suits insulators: a U favours moments, and an order of charges or orbitals that would open a gap can be missed.", "Spin–orbit coupling takes the ground state's density of states at the Fermi level from 0.11 to 0.17 per eV per atom."]}}